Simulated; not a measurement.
{"formula": "La3O3S", "space_group": "R-3", "property": "dielectric response", "method": {"name": "r²SCAN perturbation theory, at 0 K", "program": "dft", "known_error": "In our tests against measurements, in r²SCAN, electronic permittivities of main-group and closed-shell compounds were typically 4% too high (65 crystals), and static ones under 20 were 4% off (85, mostly measured at room temperature)."}, "notes": ["In our tests on crystals that have gaps under 1.5 eV and no Pb or Bi, the electronic permittivity was up to 40% off.", "The indices and the reflectance, at normal incidence, hold well below the gap and above the vibrations, and the polarisability is by Clausius and Mossotti's relation. A single permittivity is a mean over directions, and the single index and the reflectance follow from the mean electronic permittivity. The principal indices are listed lowest first, and the birefringence is their spread.", "Tensors have x along a and y in the plane of a and b, and a Born tensor is that of the atom at its site's listed position, with a row for each direction of the field.", "The listed frequencies are harmonic, at Γ and transverse, with each degenerate set given once. Stability away from Γ wasn't calculated."], "caution": "Some of these results are doubtful; see the notes after them.", "values": {"static_permittivity": 18.9, "electronic_permittivity": 7.59, "ionic_permittivity": 11.3, "refractive_index": 2.76, "principal_refractive_indices": [2.627, 2.817, 2.817], "birefringence": 0.19, "reflectance_below_the_gap": 0.218, "electronic_polarisability_Å3_per_formula_unit": 24.2, "static_permittivity_tensor": [[19.7, 0, 0], [0, 19.7, 0], [0, 0, 17.2]], "electronic_permittivity_tensor": [[7.94, 0, 0], [0, 7.94, 0], [0, 0, 6.9]], "born_charges_e": [{"site": "La", "mean": 3.94, "tensor": [[3.84, -0.05, -0.02], [-0.05, 3.94, -0.1], [-0.07, -0.32, 4.05]]}, {"site": "O", "mean": -3.1, "tensor": [[-2.87, 0.27, -0.02], [0.27, -3.16, 0.48], [0.01, 0.22, -3.28]]}, {"site": "S", "mean": -2.53, "tensor": [[-2.63, 0, 0], [0, -2.63, 0], [0, 0, -2.32]]}], "infrared_active_frequencies_cm-1": [111, 130, 156, 177, 194, 222, 243, 279, 290, 355, 380, 432], "permittivity_that_each_adds": [0.05, 0.04, 0.01, 0.45, 2.43, 2.1, 0.05, 2.46, 2.45, 0.07, 1.15, 0.01], "other_optical_frequencies_cm-1": [97, 110, 128, 146, 179, 184, 205, 225, 239, 277, 337, 367, 378, 443], "highest_polar_longitudinal_frequency_cm-1": 494}, "structure": {"cell": {"a": 7.016, "c": 20.788}, "sites": [["La", "18f", 0.0003, 0.3334, 0.26], ["O", "18f", 0.0007, 0.6684, 0.6235], ["S", "6c", 0, 0, 0.1667]], "relaxed_in": "r²SCAN", "starting_structure": "a calculated one from the Alexandria database"}, "ground_state": {"method": "r²SCAN", "program": "dft", "energy_above_hull_meV_per_atom": 20, "magnetic_order": "none"}, "notes_on_the_results": {"notes": ["The k-mesh may be coarse for the vibrations. It wasn't refined further, since a small error in their forces would change the static permittivity by under 4%.", "The least direct gap is only 0.55 eV in r²SCAN, whose gaps are usually too narrow, so the electronic permittivity and the figures that grow with it may be too large. In our tests r²SCAN's ε∞ was 7% above measurement in GaAs, but 29% in Cu₂O, whose band edge has d states.", "Of the 11.3 that the ions add to the mean permittivity, 2.46 comes from the vibration at 279 cm⁻¹ (kinetic energy 95% O), 2.45 from that at 290 cm⁻¹ (92% O) and 2.43 from that at 194 cm⁻¹ (81% S and 17% La). The lowest vibration that adds 0.1 or more is at 177 cm⁻¹ (89% La), and adds 0.45. The polar vibrations' mean frequency, weighted by what each adds and taken over inverse squares, is 241 cm⁻¹.", "The lowest optical vibration's kinetic energy is 98% La, and the highest one's 96% O.", "The structure's symmetry forbids piezoelectricity.", "The remaining notes are on the crystal's structure and ground state.", "In r²SCAN, a gap as narrow as this crystal's is often half the real one, or less."]}, "run_times": {"this_property": ["r²SCAN DFPT Γ-point phonons, permittivity and Born charges with their ground state (14 atoms, 162 k-points, further k-points of its own for the field's response): 74 s on 16 vCPUs (AMD EPYC)."]}}